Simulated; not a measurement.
{"formula": "CuAu8In2", "space_group": "C2/m", "property": "Mössbauer parameters", "of": {"nucleus": "197Au"}, "method": {"name": "r²SCAN", "program": "dft", "known_error": "Those of linear gold(I) were 11 to 38% too small, and those of square-planar gold(III) up to 1.9 mm/s off, most of all where the measured one is near zero."}, "notes": ["Spin–orbit coupling is left out, which can move the gradients at and beside Au and In. In our tests it moved some heavy elements' by next to nothing, and Bi's in Bi₂Se₃ by over half.", "Where the asymmetry is near 1, the signs and Vzz's axis say little."], "caution": "Some of these results are doubtful; see the notes after them.", "values": {"sites": {"Au1": {"isomer_shift_mm_per_s": null, "quadrupole_splitting_mm_per_s": 0.8, "Vzz_1e21_V_per_m2": 6.61, "asymmetry": 0.94, "Vzz_axis": "along b"}, "Au2": {"isomer_shift_mm_per_s": null, "quadrupole_splitting_mm_per_s": -0.36, "Vzz_1e21_V_per_m2": -3.24, "asymmetry": 0.5, "Vzz_axis": "along b"}, "Au3": {"isomer_shift_mm_per_s": null, "quadrupole_splitting_mm_per_s": 0.68, "Vzz_1e21_V_per_m2": 6.45, "asymmetry": 0.06, "Vzz_axis": "towards a neighbouring Au"}, "Au4": {"isomer_shift_mm_per_s": null, "quadrupole_splitting_mm_per_s": 1.11, "Vzz_1e21_V_per_m2": 9.3, "asymmetry": 0.9, "Vzz_axis": "at 52° to its shortest bond (to Cu)"}}}, "structure": {"cell": {"a": 15.381, "b": 4.339, "c": 5.921, "beta": 97.8}, "sites": [["Cu", "2a", 0, 0, 0], ["Au", "4i", 0.0815, 0, 0.4217], ["Au", "4i", 0.1628, 0, 0.8766], ["Au", "4i", 0.2631, 0, 0.3445], ["Au", "4i", 0.4604, 0, 0.2559], ["In", "4i", 0.3546, 0, 0.8182]], "relaxed_in": "r²SCAN", "starting_structure": "a calculated one from the Alexandria database"}, "ground_state": {"method": "r²SCAN", "program": "dft", "energy_above_hull_meV_per_atom": 21, "magnetic_order": "none"}, "notes_on_the_results": {"notes": ["The parameters are for atoms at rest. Velocities are for the γ ray of 77.3 keV. The splitting has the sign of eQVzz, for the ground level's tabulated quadrupole moment Q of +547 mb (Stone, IAEA, INDC(NDS)-0833, 2021). A site's number counts its element's sites in the structure's order.", "At Au1 the isomer shift comes out as +0.36 mm/s.", "At Au1, a coarser mesh of k-points changes the quadrupole splitting by 0.05 mm/s.", "At Au2 the isomer shift comes out as +1.05 mm/s.", "At Au2, a coarser mesh of k-points changes the quadrupole splitting by 0.04 mm/s.", "At Au3 the isomer shift comes out as +0.19 mm/s.", "At Au3, a coarser mesh of k-points changes the quadrupole splitting by 0.04 mm/s.", "At Au4 the isomer shift comes out as +0.30 mm/s.", "By Löwdin's projections in the DFT code, Au1's d orbitals hold 9.73 electrons, and dxy + dx²−y² − (dxz + dyz)/2 − dz² is 0.00, with z along the axis of Vzz; Au3's d orbitals hold 9.73 electrons, and dxy + dx²−y² − (dxz + dyz)/2 − dz² is +0.01, with z along the axis of Vzz; Au4's d orbitals hold 9.75 electrons, and dxy + dx²−y² − (dxz + dyz)/2 − dz² is −0.01, with z along the axis of Vzz. These counts move charge from anions to cations, so they compare only between sites with like neighbours, and to about 0.03 electron. A positive imbalance makes Vzz more positive, but uneven p orbitals, which aren't counted, often outweigh it.", "The isomer shift is against a source in Pt, from the density at the nucleus by a straight line that is fitted to the measured shifts of 12 sites. It misses those by nearly a fifth of their range, so the shift isn't given as a value."]}, "run_times": {"this_property": ["r²SCAN single point with electric field gradients (11 atoms, 1,152 k-points): 38 s on 16 vCPUs (Intel Xeon).", "r²SCAN single point with electric field gradients on a coarser k-mesh as a check (11 atoms, 540 k-points): 2.1 min on 4 vCPUs (Intel Xeon).", "r²SCAN single point (11 atoms, 540 k-points): 22 s on 16 vCPUs (AMD EPYC).", "Together these used 25 vCPU-minutes."]}}